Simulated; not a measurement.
{"formula": "Ga2O3", "space_group": "C2/m", "property": "a dopant's or impurity's charge states, levels and formation energy", "of": {"defect": "Er on Ga's site", "site": ["Ga", "4i", 0.3413, 0, 0.1856]}, "series": ["Guests on Ga's site in Ga2O3 (C2/m)", "Er on Ga's site in different crystals"], "results": {"r²SCAN": {"method": {"name": "r²SCAN supercell at one k-point, searched from several starting structures in PBEsol, corrected for its size, and set against HSE06's band edges, with the energies of the states that are stable or nearly so from a larger supercell of 160 atoms, with the 4f electrons of Er held in the core, as many as Er³⁺ has", "program": "VASP 6.6.1 for the supercells and the alignment of the band edges, and our DFT code for the host's permittivities, gap in HSE06 and competing phases, with our own scripts for the search, the relaxations and the size correction", "known_error": "As it's run here, against 16 measured levels of s and p elements on a site (12 in Si or Ge), this method was 0.09 eV off on average, or 7% of the gap (34% at worst), where guessing mid-gap is 31% off. That passed our mark. It gave no value for 2 more. The tests of the method as it's run here weren't blind: the calculation, and our rules for which values count, were refined after results on those cases had been seen, though nothing was fitted to them. Any level at which the 4f shell of Er gains or loses an electron is missing, and so is any charge that needs one. Formation energies were checked only for 8 interstitial 3d metals in Si, and were 0.43 eV (16%) from measured ones on average, and mostly too low.", "formation_energies": "They are VASP's, all raised by 0.37 eV, which is our DFT code's difference from it on single points at a charge of 0, each with its own elements. That is because VASP's PAW files here are lighter. The codes' difference can change with the guest's valence and bonds, so at another charge most of that shift may not apply."}, "values": {"host_band_gap_in_HSE06_eV": 4.2, "stable_charges": [0], "transition_levels": [], "formation_energy_with_fermi_level_at_valence_band_top_eV": {"0": 1.32}, "formation_energy_with_fermi_level_in_mid_gap_eV": 1.32, "growth_for_these_energies": {"favours_the_defect": "most", "chemical_potentials_from_elements_at_0_K_eV": {"Er": -4.95, "Ga": -0.17}, "in_equilibrium_with": ["solid Er₃Ga₅O₁₂ from the Materials Project"]}}, "bader_charges": {"method": "Bader's partition of r²SCAN's density in our DFT code, on VASP's structures and spins, in units of e. They are usually much smaller than formal charges.", "by_the_cell's_charge": {"0": {"guest": 2.2, "atom_that_it_replaces": 2.03, "nearest_neighbours": [{"element": "O", "count": 6, "mean_charge": -1.36, "in_the_perfect_crystal": -1.33}]}}}, "second_code": {"method": "Our DFT code repeated the stable states in r²SCAN as single points on VASP's structures and spins, with its own PAW files and its own energies of the elements. It then searched each for a lower electronic state, with the spin free and the atoms held. The structures, the band edges, any change in a larger supercell and any hydrogen-like estimate are taken from the first calculation, so those aren't checked. For a localised carrier only the closed shell at its structure was repeated, since its energy is taken from that.", "formation_energy_from_the_elements_in_mid_gap": {"VASP_eV": -3.83, "dft_eV": -3.46, "difference_as_percent": 9.8}, "search_by_charge": {"0": "It found no state more than 0.05 eV lower."}}}, "HSE06": {"method": {"name": "HSE06 supercell at one k-point, with the atoms relaxed from where r²SCAN left them after a search in PBEsol, and corrected for its size, with r²SCAN's changes of energy in a larger supercell of 160 atoms, with the 4f electrons of Er held in the core, as many as Er³⁺ has", "program": "Our DFT code, after the semilocal runs in VASP 6.6.1, with our own scripts for the search, the relaxations and the size correction", "known_error": "As it's run here, against 18 measured levels of s and p elements on a site (13 in Si or Ge), this method was 0.08 eV off on average, or 9% of the gap (36% at worst), and mostly too high, where guessing mid-gap is 32% off. That passed our mark. The tests of the method as it's run here weren't blind: the calculation, and our rules for which values count, were refined after results on those cases had been seen, though nothing was fitted to them. Any level at which the 4f shell of Er gains or loses an electron is missing, and so is any charge that needs one."}, "values": {"host_band_gap_eV": 4.21, "stable_charges": null, "transition_levels": [{"charges": "+1/0", "above_valence_band_eV": null, "below_conduction_band_eV": null}]}}, "DD-RSH-CAM": {"method": {"name": "DD-RSH-CAM supercell at one k-point, with the atoms relaxed from where r²SCAN left them after a search in PBEsol, and corrected for its size, with r²SCAN's changes of energy in a larger supercell of 160 atoms, with the 4f electrons of Er held in the core, as many as Er³⁺ has", "program": "Our DFT code, after the semilocal runs in VASP 6.6.1, with our own scripts for the search, the relaxations and the size correction", "known_error": "As it's run here, against 16 measured levels of s and p elements on a site (13 in Si or Ge), this method was 0.10 eV off on average, or 10% of the gap (42% at worst), and mostly too high, where guessing mid-gap is 31% off. That passed our mark. It gave no value for 2 more. The tests of the method as it's run here weren't blind: the calculation, and our rules for which values count, were refined after results on those cases had been seen, though nothing was fitted to them. Any level at which the 4f shell of Er gains or loses an electron is missing, and so is any charge that needs one."}, "values": {"host_band_gap_eV": 5.72, "stable_charges": null, "transition_levels": [{"charges": "+1/0", "above_valence_band_eV": null, "below_conduction_band_eV": null}]}}}, "agreement": "This defect has settled charges or levels only in r²SCAN, so no other functional confirms them.", "formation_energy_from_the_elements_in_mid_gap": {"about": "The guest comes from its element at 0 K, and any atom that it replaces returns to its own, so no compound limits their chemical potentials. The Fermi level is in the middle of HSE06's gap, and each method has its own lowest charge there. The elements have r²SCAN's structures and magnetic orders in each method, but for weak moments and moves worth under 0.05 eV, and any change that r²SCAN found in a larger supercell is added in each. Unless it's noted otherwise, the r²SCAN and rev-vdW-DF2 values are VASP's, shifted by our DFT code's difference from it on single points in r²SCAN. The HSE06 value comes from the same code and supercells as its levels, with no dispersion forces. The rev-vdW-DF2 value comes from single points in VASP on r²SCAN's structures and spins, at each charge within 0.5 eV of the lowest in r²SCAN. HSE06's and rev-vdW-DF2's formation energies haven't been checked against measurements. The shift of VASP's values is 0.37 eV upwards. The 4f electrons of Er are held in the core, in the metal too, which may move all these values alike by some tenths of an eV.", "r²SCAN": {"program": "VASP, shifted towards our DFT code", "charge": 0, "energy_eV": -3.46}, "HSE06": {"program": "our DFT code", "charge": 0, "energy_eV": -3.35, "by_charge_with_fermi_level_at_valence_band_top_eV": {"0": -3.35}}, "rev-vdW-DF2": {"program": "VASP, shifted towards our DFT code", "charge": 0, "energy_eV": -3.19}, "agreement": {"on_the_sign": "they agree", "spread_eV": 0.27, "spread_as_percent_of_the_mean_size": 8}}, "explaining_quantities": {"about": "These are for the first supercell, and the charges that came out stable, except those whose energy is only an estimate. Each functional relaxes from the last one's structure, and stops once it's predicted to gain under 8 meV more (16 in r²SCAN, after its first step), so distances may be a few hundredths of an Å off its own minimum, or still the last one's. One k-point can split bonds that should be equal, by as much as 6% for a soft centre in a narrow gap, and so a splitting of that size doesn't show a real distortion. A guest's move off its site may be false too. Orbitals are Kohn–Sham ones at the supercell's one k-point, which misses the band edges, and count from that functional's own valence-band top with no correction for the cell's charge, so they aren't transition levels. The nearest atoms needn't all be bonded.", "host_band_edges_on_r²SCAN's_structure_with_the_mean_potentials_aligned": {"r²SCAN": {"valence_band_top_eV": 0.0, "conduction_band_bottom_eV": 3.0}, "HSE06": {"valence_band_top_eV": -0.86, "conduction_band_bottom_eV": 3.34}}, "host_static_permittivity_in_r²SCAN_principal_values": [10.1, 10.5, 12.4], "r²SCAN": {"moments_and_shares": "within VASP's atomic spheres", "nearest_atoms_of_the_replaced_atom_Å": {"O": [1.94, 1.95, 1.95, 2.01, 2.07, 2.07]}, "by_charge": {"+1": {"is_settled": false, "nearest_atoms_Å": {"O": [2.12, 2.13, 2.17, 2.23, 2.28, 2.3]}, "guest_off_its_site_Å": 0.21, "largest_move_of_a_host_atom_Å": 0.38, "percent_of_the_trapped_carrier_on_the_guest": 2}, "0": {"nearest_atoms_Å": {"O": [2.13, 2.14, 2.14, 2.23, 2.27, 2.28]}, "guest_off_its_site_Å": 0.15, "largest_move_of_a_host_atom_Å": 0.27, "the_cell's_moment_μB": 0, "highest_filled_orbital": {"eV": -0.02, "percent_on_the_guest": 0}, "lowest_empty_orbital": {"eV": 3.95, "percent_on_the_guest": 1}}}}, "HSE06": {"moments_and_shares": "Hirshfeld's and Voronoi's, in our DFT code", "nearest_atoms_of_the_replaced_atom_Å": {"O": [1.94, 1.94, 1.94, 2.01, 2.08, 2.08]}, "by_charge": {"+1": {"is_settled": false, "nearest_atoms_Å": {"O": [2.15, 2.15, 2.2, 2.25, 2.3, 2.32]}, "guest_off_its_site_Å": 0.2, "largest_move_of_a_host_atom_Å": 0.4, "the_cell's_moment_μB": 1, "moment_on_the_guest_μB": 0.0, "highest_filled_orbital": {"eV": -0.05, "percent_on_the_guest": 0}, "lowest_empty_orbital": {"eV": 1.49, "percent_on_the_guest": 0}}, "0": {"is_settled": false, "nearest_atoms_Å": {"O": [2.13, 2.15, 2.15, 2.26, 2.29, 2.3]}, "guest_off_its_site_Å": 0.15, "largest_move_of_a_host_atom_Å": 0.28, "the_cell's_moment_μB": 0, "highest_filled_orbital": {"eV": -0.03, "percent_on_the_guest": 0}, "lowest_empty_orbital": {"eV": 5.17, "percent_on_the_guest": 0}}}}, "DD-RSH-CAM": {"moments_and_shares": "Hirshfeld's and Voronoi's, in our DFT code", "nearest_atoms_of_the_replaced_atom_Å": {"O": [1.94, 1.94, 1.94, 2.01, 2.08, 2.08]}, "by_charge": {"+2": {"is_settled": false, "nearest_atoms_Å": {"O": [2.09, 2.14, 2.15, 2.23, 2.24, 2.29]}, "guest_off_its_site_Å": 0.41, "largest_move_of_a_host_atom_Å": 0.97, "the_cell's_moment_μB": 0, "highest_filled_orbital": {"eV": -0.1, "percent_on_the_guest": 0}, "lowest_empty_orbital": {"eV": 6.53, "percent_on_the_guest": 1}}, "+1": {"is_settled": false, "nearest_atoms_Å": {"O": [2.15, 2.15, 2.17, 2.24, 2.3, 2.31]}, "guest_off_its_site_Å": 0.17, "largest_move_of_a_host_atom_Å": 0.37, "the_cell's_moment_μB": 1, "moment_on_the_guest_μB": 0.0, "highest_filled_orbital": {"eV": -0.05, "percent_on_the_guest": 0}, "lowest_empty_orbital": {"eV": 4.08, "percent_on_the_guest": 0}}, "0": {"is_settled": false, "nearest_atoms_Å": {"O": [2.14, 2.15, 2.15, 2.24, 2.29, 2.29]}, "guest_off_its_site_Å": 0.12, "largest_move_of_a_host_atom_Å": 0.28, "the_cell's_moment_μB": 0, "highest_filled_orbital": {"eV": -0.03, "percent_on_the_guest": 0}, "lowest_empty_orbital": {"eV": 6.72, "percent_on_the_guest": 0}}}}}, "structure": {"host": {"relaxed_in": "r²SCAN", "relaxed_by": "our DFT code", "cell": {"a": 12.256, "b": 3.04, "c": 5.809, "beta": 103.81}, "sites": [["Ga", "4i", 0.0905, 0, 0.2948], ["Ga", "4i", 0.3413, 0, 0.1856], ["O", "4i", 0.1642, 0, 0.6091], ["O", "4i", 0.1733, 0, 0.0635], ["O", "4i", 0.4963, 0, 0.7562]], "starting_structure": "a measured one from the Crystallography Open Database"}, "defect_in_r²SCAN": {"supercell_vectors_Å": [[7.517, 1.52, -5.638], [-6.128, 7.599, -0.002], [4.74, 7.599, 5.643]], "the_16_nearest_atoms_from_the_guest_by_charge_Å": {"+1, not settled": [["O", 2.12, 0.02, 0.11], ["O", -0.44, 1.78, 1.08], ["O", -0.55, -1.79, 1.11], ["O", -2.02, 0.01, -0.95], ["O", 0.16, -1.59, -1.62], ["O", 0.16, 1.62, -1.62], ["O", 1.09, 0.02, 2.84], ["Ga", 0.01, -3.1, -0.21], ["Ga", 0.02, 3.12, -0.21], ["Ga", 0.13, -1.56, 2.81], ["Ga", 0.13, 1.61, 2.8], ["Ga", -1.72, 1.54, -2.29], ["Ga", -1.72, -1.5, -2.33], ["Ga", -3.3, 0.03, 0.4], ["Ga", 2.99, 1.59, 0.43], ["Ga", 3.02, -1.53, 0.42]], "0": [["O", 2.11, 0.0, 0.23], ["O", -0.47, -1.75, 1.14], ["O", -0.47, 1.75, 1.14], ["O", -2.05, 0.0, -0.9], ["O", 0.13, -1.63, -1.58], ["O", 0.13, 1.63, -1.58], ["Ga", -0.02, 3.11, -0.15], ["Ga", -0.02, -3.11, -0.14], ["O", 1.07, 0.0, 2.96], ["Ga", -1.76, -1.53, -2.24], ["Ga", -1.76, 1.53, -2.24], ["Ga", 0.1, 1.58, 2.86], ["Ga", 0.1, -1.58, 2.87], ["Ga", -3.32, 0.0, 0.46], ["Ga", 3.0, -1.56, 0.51], ["Ga", 3.0, 1.57, 0.5]]}}}, "notes": {"on all the methods": ["Charges from +2 to −2 were calculated, in a supercell of 80 atoms whose images lie 9.5 Å apart. There, at one mean-value k-point, away from Γ, VASP relaxed 66 defect structures with PBEsol, and then, with r²SCAN, the best at each charge that the defect held. A relaxation stops, often at its first step in the second functional, once it is predicted to gain under 4 meV more in the first or 8 meV in the second (16 after its first step), and that gain is counted. One that runs out of steps may have up to 50 meV left. The size correction (after Kumagai and Oba) uses a static permittivity of 10.1 to 12.5 by axis. Of the structures in PBEsol, 4 began from random distortions on the reported site, at a charge of 0. Where PBEsol left other forms near the best there, the lowest few were relaxed in r²SCAN too. Last, two in PBEsol began from the best structure of a nearby charge. That stage found no clearly lower state that is counted. Each of two sites of Ga had its own search through the charges. The numbers here are for the site Ga2, on which the defect costs least in r²SCAN, to within 0.1 eV, in mid-gap.", "The 4f electrons of Er are held in the core, so any band edge, level or trapping that they would bring is left out.", "The levels on the other site are only for information, and are from r²SCAN's energies in the first supercell, counted from HSE06's valence-band top. On Ga1 it costs 0.84 eV more in mid-gap, and has (+1/0) at 0.80 eV.", "An electron that might trap itself beside it wasn't sought.", "Only the nearest neighbours are listed, so longer bonds may be left out.", "An element's sites are numbered in the order in which the structure lists them.", "Every value leaves out spin–orbit coupling, which in r²SCAN hardly changes the host's gap.", "The host was relaxed with its symmetry kept. On a coarser k-mesh that both codes took, VASP's gap with the supercell's PAW files differs from our DFT code's in HSE06 by −0.022 eV (−0.5%), and in DD-RSH-CAM by −0.020 eV (−0.4%).", "DD-RSH-CAM's share of exact exchange comes from the electronic permittivity in r²SCAN, and wasn't made self-consistent. Fitted to the screening in the random-phase approximation on r²SCAN's bands, its inverse range is 1.48 Å⁻¹.", "The search can still miss a lower structure. In 91 settled defects of a random sample, twelve further random starting structures at each charge that they held lowered the least energy at some Fermi level by over 0.1 eV in 11, in r²SCAN's first supercell. The median of those falls was 0.4 eV (17% of the gap), and the largest 1.9 eV. Counting unstable charges too, 27 of 424 states fell by over 0.1 eV. This record's values include no such further random structures.", "To scale any error here, 0.1 eV is 2.4% of this crystal's gap in HSE06. The tests and other runs of ours that the methods' notes cite mostly used earlier builds of the programs."], "on r²SCAN": ["Aligned by the mean electrostatic potential, HSE06's valence-band top lies 0.86 eV below r²SCAN's, and its conduction-band bottom 0.34 eV above r²SCAN's, whose gap is 3.00 eV with the supercell's settings. Unless it is said below, a deep level stays put while those edges move, so its depth changes by that edge's shift.", "With r²SCAN, VASP also relaxed the states that are stable or nearly so in a larger supercell, of 160 atoms whose images lie 12.2 Å apart, and corrected them likewise. That changed their energies by −0.03 eV at +1 with the hole trapped and −0.03 eV at 0. The results include those changes, while the structures and the relaxation that follows a capture are the first cell's. Any other charge takes the change of the nearest one that was repeated without a trapped carrier. Counting from the valence-band top, the first cell alone gave (+1/0) at 0.66 eV. Not all of that is settled.", "At a charge of 0, it has 6 O at 2.13 to 2.28 Å, where Ga had 6 O at 1.94 to 2.08 Å. At a charge of +1 the defect has the localised hole. 74% of its orbital is on one O, with 7% on another O nearby. The first O's 3 bonds to Ga, of 1.83 to 1.93 Å, lengthen by between 0.08 and 0.17 Å.", "The following capture's numbers are only for information, and aren't settled, since the energy of one of its two charges isn't. At a charge of +1 the defect can capture an electron from the conduction-band bottom, which frees 3.54 eV. The atoms then move, by 2.5 amu^½ Å in mass-weighted distance, and give 1.12 eV to phonons, so the emission peaks at 2.41 eV. Of that relaxation, 0.34 eV is the correction for the cell's size, mostly for the ions' polarisation beyond it. The motion and its forces are only those within the cell. By the forces that set off that motion, the phonons' mean energy is 53 meV, and so the Huang–Rhys factor is 21. That makes the band 0.57 eV wide at half its height in the cold, and 0.65 eV at 300 K. The two states' parabolas cross 1.3 eV up, which is the classical barrier to capture without light. Any error in HSE06's gap passes into these energies.", "A hole traps itself beside it by 0.66 eV, and in the perfect crystal by 0.68 eV, so the defect hardly binds it, and the energy and levels at a charge of +1 aren't counted.", "These numbers aren't settled, and are only for information. With the Fermi level at the valence-band top, the formation energy came out at 1.63 eV at a charge of +2 and 0.66 eV at +1. A localised carrier's energy is from an orbital of the distorted cell without it, and moves with its band edge from r²SCAN to HSE06. Counted from the valence-band top, the runs put the level (+1/0) at 0.66 eV.", "O₂ is taken as no richer than at 1000 K and 1 bar, and all else is at 0 K.", "HSE06 often makes so wide a gap too narrow, by a few tenths of an eV or, in the widest, by over 2 eV, so levels may lie further from one edge or both than is given, and one just inside the true gap may be missed. The edges' error also passes into the formation energies of charged states, and of those with a shallow or localised carrier.", "The chemical potentials rest on energies at 0 K in r²SCAN, by our DFT code, of the elements, the host and any competing phases, each relaxed within its symmetry and searched for lower magnetic states in small cells. Those phases were picked from lists of known and predicted crystals by earlier calculations and learned potentials' estimates, so one may have been missed. Unmeasured cells that seem to be only the host with a little of the guest weren't counted.", "The formation energy depends only on the difference between the two chemical potentials, and other pairs may give the same.", "In our DFT code's runs too the 4f electrons of Er were held in the core, which can put a potential that is counted from the metal some tenths of an eV off."], "on HSE06": ["Our DFT code then relaxed the perfect cell and three of the defect's structures in HSE06, on the same lattice. The perfect cell's atoms moved by up to 0.02 Å, which gained 0.03 eV, and the defect's structures were given the same moves beforehand. The valence-band top and the gap of 4.21 eV are HSE06's by our DFT code for the crystal's own cell, whose atoms were relaxed likewise, but on a k-mesh and with its symmetry kept. That widened the gap by 0.01 eV.", "The study in r²SCAN has these doubts. A hole traps itself beside it by 0.66 eV, and in the perfect crystal by 0.68 eV, so the defect hardly binds it, and the energy and levels at a charge of +1 aren't counted. The hybrid started only from its structures, so a level beside a charge of +1 isn't settled here either.", "At each structure's end our DFT code searched for a lower electronic state, with the net spin free. The atoms were held in that search, so it can miss a state that is lower only once they have moved. For the states that count it found none more than 0.03 eV lower.", "With r²SCAN, VASP also relaxed the states that are stable or nearly so in a larger supercell, of 160 atoms whose images lie 12.2 Å apart, and corrected them likewise. That changed their energies by −0.03 eV at +1 and −0.03 eV at 0. HSE06 wasn't run in that cell, and its energies at those charges are given the same changes. Any other charge takes the change of the nearest one that was repeated without a trapped carrier. Where its own hole is spread and not trapped, that state takes the change of the one without it.", "As the Fermi level rises through the gap, the defect's charge seems to go from +1 to 0. (+1/0) isn't settled, and came out 0.24 eV above the valence-band top and 3.96 eV below the conduction-band bottom. No negative state was found to be stable in the gap.", "Counting from the valence-band top, the study from r²SCAN's energies, in HSE06's gap of 4.20 eV on r²SCAN's structure, has (+1/0) at 0.66 eV. That study's energy at a charge of +1 isn't plain r²SCAN's, whose self-interaction tends to spread a carrier. The trapped hole's energy is taken from its orbital, as calculated in the same structure without that carrier. Not all of that study's levels are settled.", "At a charge of 0, it has 6 O at 2.13 to 2.30 Å, where Ga had 6 O at 1.94 to 2.08 Å. At a charge of +1, with one unpaired electron and 78% of the atoms' spin on one O, it has 6 O at 2.15 to 2.32 Å, where Ga had 6 O at 1.94 to 2.08 Å.", "At a charge of +2 it can rearrange, but the best such structure that was found misses being stable by 0.26 eV where it comes nearest: it has 6 O at 2.09 to 2.31 Å, where Ga had 6 O at 1.94 to 2.08 Å, and lies 0.5 Å off the site, and 2 O atoms have moved 0.9 Å off their sites, and two O have formed a bond of 1.48 Å.", "The defect's own relaxation in HSE06 gained 0.07 eV at +2, 0.04 eV at +1 and 0.01 eV at 0. With self-interaction taken out, the study in r²SCAN traps a hole 0.66 eV from the valence-band top, at a charge of +1. Methods can differ by half an eV or more on such a carrier, even on one structure.", "The following capture's numbers are only for information, and aren't settled, since its level isn't. At a charge of +1 the defect can capture an electron from the conduction-band bottom, which frees 3.96 eV. The atoms then move, by 2.7 amu^½ Å in mass-weighted distance, and give 1.28 eV to phonons, so the emission peaks at 2.68 eV. Of that relaxation, 0.30 eV is the correction for the cell's size, mostly for the ions' polarisation beyond it. The motion and its forces are only those within the cell. By the forces that set off that motion, the phonons' mean energy is 52 meV, and so the Huang–Rhys factor is 25. That makes the band 0.61 eV wide at half its height in the cold, and 0.70 eV at 300 K. The two states' parabolas cross 1.4 eV up, which is the classical barrier to capture without light. Any error in HSE06's gap passes into these energies.", "HSE06 often makes so wide a gap too narrow, by a few tenths of an eV or, in the widest, by over 2 eV, so levels may lie further from one edge or both than is given, and one just inside the true gap may be missed.", "The search can miss holes that are trapped on separate anions, and the hybrid was given a further start for them only where its notes say so, on one choice of atoms. So a state with several holes may lie lower than any here, by some tenths of an eV or more, which would move or add levels on the valence band's side."], "on DD-RSH-CAM": ["Our DFT code then relaxed the perfect cell and three of the defect's structures in DD-RSH-CAM, on the same lattice. The perfect cell's atoms moved by up to 0.06 Å, which gained 0.18 eV, and the defect's structures were given the same moves beforehand. The valence-band top and the gap of 5.72 eV are DD-RSH-CAM's by our DFT code for the crystal's own cell, whose atoms were relaxed likewise, but on a k-mesh and with its symmetry kept. That widened the gap by 0.04 eV. DD-RSH-CAM's share of exact exchange falls from 100% at short range to 26% at long range, which is the inverse of the crystal's electronic permittivity, and is half way between at 0.3 Å.", "The study in r²SCAN has these doubts. A hole traps itself beside it by 0.66 eV, and in the perfect crystal by 0.68 eV, so the defect hardly binds it, and the energy and levels at a charge of +1 aren't counted. The hybrid started only from its structures, so a level beside a charge of +1 isn't settled here either.", "At a charge of +2, some of the holes are in a bond between the host's own O atoms. In DD-RSH-CAM the lowest such bond that we found in the perfect crystal, calculated likewise, has its own level (+2/0) 1.40 eV above the valence-band top. The defect's state in DD-RSH-CAM lies 0.65 eV higher than it would with such holes in such bonds far away (by that bond's energy in the first supercell), so they are taken as the host's, and that method counts no charge from +2 up. Whether a charge more positive than +1 is stable isn't known.", "At each structure's end our DFT code searched for a lower electronic state, with the net spin free. The atoms were held in that search, so it can miss a state that is lower only once they have moved. For the states that count it found none more than 0.03 eV lower.", "With r²SCAN, VASP also relaxed the states that are stable or nearly so in a larger supercell, of 160 atoms whose images lie 12.2 Å apart, and corrected them likewise. That changed their energies by −0.03 eV at +1 and −0.03 eV at 0. DD-RSH-CAM wasn't run in that cell, and its energies at those charges are given the same changes. Any other charge takes the change of the nearest one that was repeated without a trapped carrier. Where its own hole is spread and not trapped, that state takes the change of the one without it.", "As the Fermi level rises through the gap, the defect's charge seems to go from +2 to +1, then 0. (+2/+1) isn't settled, and came out 0.64 eV above the valence-band top and 5.09 eV below the conduction-band bottom. (+1/0) isn't settled, and came out 1.52 eV above the valence-band top and 4.20 eV below the conduction-band bottom. No negative state was found to be stable in the gap.", "Counting from the valence-band top, the study from r²SCAN's energies, in HSE06's gap of 4.2 eV, has (+1/0) at 0.66 eV. That puts (+1/0) 3.54 eV below HSE06's conduction-band bottom. That study's energy at a charge of +1 isn't plain r²SCAN's, whose self-interaction tends to spread a carrier. The trapped hole's energy is taken from its orbital, as calculated in the same structure without that carrier. Not all of that study's levels are settled.", "At a charge of 0, it has 6 O at 2.14 to 2.29 Å, where Ga had 6 O at 1.93 to 2.08 Å. At a charge of +1, with one unpaired electron and 88% of the atoms' spin on one O, it has 6 O at 2.15 to 2.31 Å, where Ga had 6 O at 1.93 to 2.08 Å. At a charge of +2, it has 6 O at 2.09 to 2.29 Å, where Ga had 6 O at 1.93 to 2.08 Å, and lies 0.4 Å off the site, and 2 O atoms have moved 1.0 Å off their sites, and two O have formed a bond of 1.45 Å.", "The defect's own relaxation in DD-RSH-CAM gained 0.18 eV at +2, 0.12 eV at +1 and 0.03 eV at 0. With self-interaction taken out, the study in r²SCAN traps a hole 0.66 eV from the valence-band top, at a charge of +1. Methods can differ by half an eV or more on such a carrier, even on one structure.", "The following capture's numbers are only for information, and aren't settled, since its level isn't. At a charge of +1 the defect can capture an electron from the conduction-band bottom, which frees 4.20 eV. The atoms then move, by 3.0 amu^½ Å in mass-weighted distance, and give 1.53 eV to phonons, so the emission peaks at 2.67 eV. Of that relaxation, 0.30 eV is the correction for the cell's size, mostly for the ions' polarisation beyond it. The motion and its forces are only those within the cell. By the forces that set off that motion, the phonons' mean energy is 51 meV, and so the Huang–Rhys factor is 30. That makes the band 0.66 eV wide at half its height in the cold, and 0.76 eV at 300 K. The two states' parabolas cross 1.2 eV up, which is the classical barrier to capture without light. Any error in DD-RSH-CAM's gap passes into these energies.", "In our tests on oxides of Zn, Cd or main-group metals, DD-RSH-CAM's gap was usually wider than the measured one, in nine of them by 0.7 eV on average. So this gap may be too wide, and levels may lie nearer one edge or both than is given.", "The search can miss holes that are trapped on separate anions, and the hybrid was given a further start for them only where its notes say so, on one choice of atoms. So a state with several holes may lie lower than any here, by some tenths of an eV or more, which would move or add levels on the valence band's side.", "This Er has no valence electron left to give once the defect's charge is 0, so at +2 the further holes are on the host's atoms."]}, "run_times": ["HSE06 single point, with a search for lower states, in our DFT code (80 atoms): 228 s on 8 vCPUs (AMD EPYC).", "HSE06 relaxation, with a search for lower states, in our DFT code (80 atoms): 163 s on 8 vCPUs (AMD EPYC).", "HSE06 band edges of the host in our DFT code (10 atoms): 18 s on 16 vCPUs (AMD EPYC).", "HSE06 relaxation of the host's own cell in our DFT code (10 atoms): 97 s on 8 vCPUs (Intel Xeon).", "HSE06 band edges of the host in our DFT code (10 atoms): 29 s on 8 vCPUs (AMD EPYC).", "HSE06 relaxation, with a search for lower states, in our DFT code, 3 runs (80 atoms): 15 to 25 s each on one H200.", "DD-RSH-CAM single point, with a search for lower states, in our DFT code (80 atoms): 378 s on 8 vCPUs (AMD EPYC).", "DD-RSH-CAM relaxation, with a search for lower states, in our DFT code (80 atoms): 300 s on 8 vCPUs (AMD EPYC).", "DD-RSH-CAM band edges of the host in our DFT code (10 atoms): 24 s on 16 vCPUs (AMD EPYC).", "DD-RSH-CAM relaxation of the host's own cell in our DFT code (10 atoms): 240 s on 8 vCPUs (Intel Xeon).", "DD-RSH-CAM band edges of the host in our DFT code (10 atoms): 210 s on 8 vCPUs (Intel Xeon).", "DD-RSH-CAM relaxation, with a search for lower states, in our DFT code (80 atoms): 24 s on one H200.", "DD-RSH-CAM relaxation, with a search for lower states, in our DFT code, 2 runs (80 atoms): 32 to 42 s each on one H100.", "HSE06 single point, with a search for lower states, in our DFT code (80 atoms): 12 s on one H100.", "DD-RSH-CAM single point, with a search for lower states, in our DFT code (80 atoms): 15 s on one H100.", "HSE06 single point of a reference in our DFT code, 2 runs (2 to 4 atoms): 30 to 37 s each on 8 vCPUs (AMD EPYC).", "r²SCAN single point, with a search for lower states, in our DFT code, 3 runs (80 atoms): 55 to 89 s each on 8 vCPUs (AMD EPYC).", "r²SCAN single point of a reference in our DFT code, 2 runs (2 to 4 atoms): 4 to 5 s each on 8 vCPUs (AMD EPYC)."]}